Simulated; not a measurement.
{"material": "amorphous Bi₂₂Ta₁₇Te₆₁ oxide", "family": "optical oxide films and glasses", "design": {"base": "Te", "second": "Bi", "second_percent": 22, "third": "Ta", "third_percent": 17, "fourth": null, "fourth_percent": 0}, "nominal_atomic_percent": {"Bi": 7.39, "O": 66.39, "Ta": 5.71, "Te": 20.5}, "method": "One cell of this glass, which learned potentials quenched from the melt and DFT then relaxed. One cell's values scatter about the glass's. Springs kept the hot anions from pairing. So fast a quench leaves more disorder than a real glass has, and the composition may really crystallise or unmix. VASP then calculated the cells in r²SCAN+rVV10 at one k-point, without spin. A cell counts as relaxed if no force is over 0.15 eV/Å. A learned potential proposes how the ions follow a strain or a field, and directions in which it slides are pinned. That can leave one cell's modulus a fifth too high. The moduli are Voigt's averages, an upper bound. Neighbours are counted within 1.32 times the cation's usual distance to its three nearest anions, and their means are over the cations. The mean bond length averages each kind of bond's median. The formation energy is from the elements' crystals and molecules, whose runs had their own cutoff and k-meshes, with no correction. The electrons' responses are plain r²SCAN's. ε∞ and the Born charges are from our DFT code, by perturbation theory on a 3×3×3 mesh, and the ions' part of κ from its r²SCAN+rVV10 forces at one k-point. For the charges and the ions' part, our DFT code first relaxed each cell's atoms and volume again, in r²SCAN+rVV10. ε∞, the other values and any relaxed structure shown are of the cells as VASP had relaxed them. The spectrum is VASP's, of independent electrons on a 2×2×2 mesh, with the empty bands raised by HSE06's shift. Tauc's line is fitted where α is 30,000 to 200,000 per cm, and no gap is given where it ends well below the cells' lowest transitions. The index is at 633 nm, from our DFT code's ε∞, with that spectrum's dispersion.", "check_against_measurements": {"summary": "Against measurements on dense films and bulk glasses of oxides and oxynitrides, this method's mean error, and its root-mean-square error in a change, were: density 1% low and 5% (45 cases); Young's modulus 18% low and 21% (29 cases); index 1% high and 3% (34 cases); dielectric constant κ 3% low and 37% (76 cases); Tauc gap 13% low and 23% (31 cases, and 1 with no value). Over amorphous materials of all sorts, they were 1% high and 2% for 50 bond lengths, and 1% high and 13% for 53 coordination numbers. No formation energy or thermal conductivity was compared. Those cases had ε∞, the Born charges and the forces from VASP, so the index and κ with our DFT code's haven't been compared with measurements.", "properties": {"density": {"bar": "met", "least_change_taken_as_resolved": "12%"}, "Young's modulus": {"bar": "missed, with an error in a change of 21% (23% among films), against a bar of 11% and 64% for predicting no change", "least_change_taken_as_resolved": "26%"}, "refractive index": {"bar": "missed, with an error in a change of 4.1% among films, against a bar of 3.5% and 19% for predicting no change", "least_change_taken_as_resolved": "7%"}, "dielectric constant κ": {"bar": "missed, with an error in a change of 37% (45% among films), against a bar of 15% and 90% for predicting no change", "least_change_taken_as_resolved": "57%"}, "Tauc gap": {"bar": "missed, with an error in a change of 23%, against a bar of 9% and 39% for predicting no change", "least_change_taken_as_resolved": "26%"}, "mean bond length": {"bar": "missed, with an error in a change of 2.7% among films, against a bar of 2% and 22% for predicting no change", "least_change_taken_as_resolved": "4%"}, "mean coordination number": {"bar": "missed, with an error in a change of 13% (15% among films), against a bar of 10% and 69% for predicting no change", "least_change_taken_as_resolved": "17%"}}}, "atoms_in_the_cell": {"Bi": 6, "O": 64, "Ta": 6, "Te": 20}, "density_g_per_cm3": 6.649, "youngs_modulus_gpa": 58.726, "mean_coordination": 4.625, "mean_bond_length_angstrom": 2.046, "formation_energy_ev_per_atom": -1.578, "static_dielectric_constant": 22.712, "refractive_index": 2.241, "tauc_gap_ev": 3.633, "bulk_modulus_gpa": 31.535, "shear_modulus_gpa": 24.683, "electronic_dielectric_constant": 4.74, "hse06_gap_between_levels_at_gamma_ev": 3.858, "failures": [], "structure_from_the_learned_potential": {"cubic_cell_side_angstrom": 11.245, "positions_angstrom": {"Bi": [[2.236, 5.355, 3.319], [3.414, 10.081, 3.225], [4.129, 2.506, 1.78], [8.057, 2.397, 0.857], [6.025, 5.788, 6.958], [1.032, 4.233, 7.105]], "O": [[7.383, 1.034, 9.462], [4.262, 7.266, 8.245], [7.01, 10.153, 5.478], [7.091, 9.647, 8.512], [10.921, 0.399, 2.387], [10.589, 5.062, 8.367], [6.718, 7.806, 6.669], [3.689, 6.8, 3.728], [3.935, 3.75, 3.756], [5.119, 0.688, 4.066], [1.089, 7.822, 5.163], [8.407, 9.527, 3.181], [5.626, 0.442, 7.28], [1.585, 2.953, 4.774], [8.426, 10.387, 10.998], [0.001, 7.092, 10.38], [4.393, 5.435, 10.601], [3.794, 0.598, 10.01], [7.454, 1.925, 5.146], [1.666, 0.201, 4.475], [8.954, 5.432, 10.177], [11.149, 5.27, 5.357], [8.856, 4.093, 4.213], [1.128, 2.378, 9.656], [3.035, 9.485, 5.492], [3.12, 4.68, 6.124], [8.64, 7.733, 11.018], [1.047, 6.608, 1.651], [2.97, 11.235, 7.634], [1.262, 6.447, 7.294], [6.518, 3.285, 2.76], [1.813, 8.985, 7.606], [6.489, 6.383, 9.601], [6.831, 10.666, 1.694], [1.3, 10.529, 9.931], [6.656, 5.622, 4.798], [4.054, 0.052, 1.424], [9.884, 9.249, 9.041], [5.798, 8.443, 3.6], [6.407, 8.306, 0.832], [1.457, 9.477, 2.423], [8.645, 0.208, 7.239], [2.718, 4.377, 8.868], [10.988, 3.315, 2.69], [5.579, 3.472, 5.867], [9.88, 7.421, 4.355], [2.58, 7.115, 10.593], [5.931, 1.596, 0.421], [2.084, 1.839, 2.265], [3.405, 3.034, 10.863], [10.266, 0.65, 9.033], [8.804, 4.475, 1.478], [9.914, 2.545, 10.862], [11.028, 10.326, 6.334], [3.816, 8.47, 1.624], [10.378, 1.345, 4.803], [10.252, 9.039, 1.448], [5.224, 2.824, 8.752], [9.909, 2.831, 7.11], [3.193, 4.701, 1.517], [8.026, 4.972, 7.295], [0.952, 1.22, 6.91], [8.094, 7.144, 2.406], [7.046, 3.792, 10.87]], "Ta": [[0.719, 1.809, 3.519], [10.296, 1.013, 6.605], [6.974, 3.754, 4.448], [8.651, 10.701, 9.1], [1.605, 10.717, 6.28], [8.073, 9.073, 1.206]], "Te": [[5.55, 11.019, 0.289], [7.404, 5.629, 0.022], [2.637, 7.677, 6.444], [9.085, 3.951, 8.527], [5.041, 7.24, 2.358], [9.636, 7.35, 9.428], [4.716, 7.257, 10.057], [6.943, 0.364, 4.119], [10.931, 9.866, 3.039], [0.015, 1.21, 10.594], [10.805, 6.996, 6.028], [3.269, 2.37, 9.037], [2.965, 10.225, 9.23], [6.654, 1.869, 7.889], [2.504, 4.895, 10.841], [1.158, 8.024, 0.451], [9.96, 4.908, 2.916], [7.886, 7.882, 4.141], [3.656, 3.002, 5.46], [5.941, 9.555, 6.995]]}}, "structure_relaxed_by_dft": {"cubic_cell_side_angstrom": 11.389, "positions_angstrom": {"Bi": [[2.172, 5.52, 3.228], [3.361, 10.4, 3.302], [4.149, 2.688, 1.798], [8.142, 2.338, 0.85], [6.049, 5.761, 7.067], [1.057, 4.391, 7.117]], "O": [[7.437, 1.018, 9.47], [4.445, 7.412, 8.439], [7.134, 10.168, 5.594], [7.238, 9.706, 8.54], [11.137, 0.547, 2.473], [10.665, 5.215, 8.351], [6.735, 7.809, 6.765], [3.605, 7.027, 3.576], [3.909, 3.902, 3.789], [5.261, 0.501, 4.178], [1.174, 7.952, 5.2], [8.409, 9.23, 3.079], [5.721, 0.375, 7.341], [1.562, 3.112, 4.912], [8.475, 10.666, 11.04], [0.026, 7.222, 10.373], [4.387, 5.476, 10.638], [3.77, 0.581, 10.162], [7.538, 1.859, 5.166], [1.708, 0.318, 4.582], [9.123, 5.558, 10.358], [11.312, 5.428, 5.415], [8.935, 4.119, 4.272], [1.087, 2.314, 9.894], [3.067, 9.666, 5.527], [3.219, 4.72, 6.263], [8.884, 7.938, 11.23], [0.984, 6.736, 1.601], [3.038, 11.373, 7.754], [1.355, 6.586, 7.32], [6.552, 3.334, 2.853], [1.885, 9.132, 7.662], [6.626, 6.405, 9.845], [6.905, 10.856, 1.682], [1.344, 10.582, 10.027], [6.684, 5.572, 4.984], [4.102, 0.268, 1.518], [9.954, 9.392, 9.171], [6.012, 8.19, 3.752], [6.71, 8.284, 1.023], [1.424, 9.681, 2.456], [8.819, 0.199, 7.267], [2.671, 4.352, 8.98], [11.083, 3.409, 2.816], [5.599, 3.42, 5.906], [10.13, 7.603, 4.361], [2.631, 7.276, 10.839], [5.997, 1.639, 0.347], [2.162, 2.006, 2.435], [3.374, 3.083, 10.991], [10.407, 0.633, 9.095], [8.965, 4.407, 1.448], [9.983, 2.393, 11.028], [11.249, 10.523, 6.417], [4.16, 8.907, 1.729], [10.581, 1.419, 4.93], [10.302, 9.54, 1.407], [5.157, 2.744, 8.849], [10.043, 2.875, 7.217], [3.161, 4.792, 1.463], [8.075, 4.937, 7.372], [1.005, 1.28, 7.047], [8.229, 6.478, 2.83], [7.196, 3.823, 11.011]], "Ta": [[0.7, 1.986, 3.606], [10.496, 1.047, 6.73], [7.058, 3.724, 4.541], [8.732, 10.871, 9.104], [1.683, 10.936, 6.366], [8.214, 9.367, 1.109]], "Te": [[5.527, 11.235, 0.36], [7.614, 5.604, 0.101], [2.67, 7.846, 6.48], [9.241, 4.032, 8.579], [5.079, 7.393, 2.333], [9.714, 7.505, 9.579], [4.907, 7.28, 10.219], [7.073, 0.236, 4.261], [11.076, 10.135, 3.03], [11.34, 1.094, 10.718], [10.982, 7.173, 6.022], [3.193, 2.344, 9.189], [3.017, 10.339, 9.333], [6.611, 1.868, 7.968], [2.53, 4.944, 10.9], [1.143, 8.097, 0.341], [9.931, 5.033, 2.959], [7.987, 7.722, 4.221], [3.657, 3.087, 5.463], [6.043, 9.567, 7.078]]}}, "run_times": ["r²SCAN response to a field in our DFT code, 8 runs (96 to 104 atoms): 38 to 47 s each on one H100.", "r²SCAN+rVV10 relaxation in our DFT code, 4 runs (96 to 104 atoms): 95 to 372 s each on 8 vCPUs (AMD EPYC, Intel Xeon).", "r²SCAN+rVV10 force constants in our DFT code, along moves proposed by the learned potential PET-MAD-S 1.6, 4 runs (96 to 104 atoms): 212 to 402 s each on 8 vCPUs (AMD EPYC, Intel Xeon)."]}